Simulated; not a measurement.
{"formula": "Ta4WMn", "space_group": "P4/mmm", "property": "surface energy and work function", "of": {"face": "(1 1 0)", "termination": "Ta4WMn, with Ta4WMn at 2.24 Å beneath it as cut"}, "method": {"name": "r²SCAN on a slab", "program": "dft", "known_error": "In our r²SCAN tests, work functions were 0.2 eV too low on average and up to 0.7 (37 faces of 16 crystals), and five elements' mean surface energies within 21% of measurement; compounds' are untested."}, "notes": ["The slab has no spin, so any moment that Mn would take up at the face is left out.", "The surface stress is rough: in our test on one face of a metal, it went from 0.8 to 1.9 N/m with the mesh and the thickness.", "The cut breaks 27.4 Ta–Ta (2.87 to 3.17 Å), 9.1 Ta–Mn (2.69 Å), 9.1 Ta–W (2.76 Å) and 4.6 W–W (3.17 Å) bonds per nm², for the two new faces together.", "The slab is bare and stoichiometric. A learned potential (PET-OMat) chose its cut and starting positions, from which r²SCAN relaxed it. A reconstruction may have been missed, and no other thickness was tried.", "The values leave out spin–orbit coupling."], "values": {"surface_energy_J_per_m2": 2.89, "work_function_eV": 4.68, "tensile_surface_stress_averaged_over_directions_N_per_m": 3.7, "outer_atoms_move_out_from_slab_middle_A": {"Ta": {"least": -0.11, "greatest": -0.01}, "W": 0.02, "Mn": -0.27}}, "structure": {"cell": {"a": 3.166, "c": 9.799}, "sites": [["Ta", "2g", 0, 0, 0.3485], ["Ta", "2h", 0.5, 0.5, 0.1645], ["W", "1a", 0, 0, 0], ["Mn", "1d", 0.5, 0.5, 0.5]], "relaxed_in": "r²SCAN", "starting_structure": "a calculated one from the Alexandria database", "slab": {"atoms": 30, "thickness_A": 11.2, "surface_cell": {"a": 4.48, "b": 9.8, "gamma": 90.0}}}, "ground_state": {"method": "r²SCAN", "program": "dft", "energy_above_hull_meV_per_atom": 29, "magnetic_order": "none"}, "run_times": {"this_property": ["The learned potential PET-OMat, first guess at the structure, which DFT may not use (6 atoms): 7 s on 4 vCPUs (Intel Xeon).", "The learned potential PET-OMat, screening and relaxations of candidate slabs, 3 runs (at most 112 atoms): from 24 s (1 face) to 3.2 min (14 faces) on 16 vCPUs, summing to 4.8 min.", "r²SCAN relaxation in a fixed cell, 6 runs (cell with vacuum): from 13 s (12 atoms, 144 k-points, 4 steps) to 8.1 min (60 atoms, 24 k-points, 7 steps) on 16 vCPUs, summing to 16 min.", "r²SCAN single point, 7 runs: from 32 s (12 atoms, 1,134 k-points) to 3.8 min (60 atoms, 54 k-points, cell with vacuum) on 16 vCPUs (Intel Xeon), summing to 10 min.", "r²SCAN single point, 4 runs: from 18 s to 56 s (both of those: 6 atoms, 2,268 k-points) on 4 vCPUs, summing to 2.5 min.", "Together these used 8.4 vCPU-hours.", "These runs were for 6 cuts of its faces together."]}}